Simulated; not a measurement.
{"formula": "CsKS3", "space_group": "Cmc2_1", "property": "band gap", "method": {"name": "HSE06, without phonons or spin–orbit coupling, but for the values that name the coupling", "program": "dft", "known_error": "In our tests on 150 semiconductors to which it gave 1 to 4 eV, HSE06 missed the measured gap by 0.3 eV on average, and was up to about 1 eV too narrow in ionic ones."}, "notes": ["HSE06's band edges were sought on its k-mesh, at points where the ground state's bands lie at or near their edges, and where its own levels pointed to a narrower gap. So a place that symmetry doesn't fix is usually taken from those bands, and is only rough.", "Coordinates of k are in the reciprocal axes of the conventional cell."], "values": {"band_gap_eV": 2.51, "gap_type": "indirect", "valence_top_at": "near k = (0.51, 0, 0)", "conduction_bottom_at": "zone-boundary point k = (0, 1, 0)", "least_direct_gap_eV": 2.62, "least_direct_gap_at": "zone-boundary point k = (0, 1, 0)", "band_gap_with_spin_orbit_eV": 2.51}, "structure": {"cell": {"a": 7.742, "b": 10.09, "c": 7.626}, "sites": [["Cs", "4a", 0, 0.0584, 0], ["K", "4a", 0, 0.3944, 0.2217], ["S", "4a", 0, 0.2941, 0.6752], ["S", "8b", 0.2138, 0.3353, 0.8327]], "relaxed_in": "r²SCAN+rVV10", "starting_structure": "a calculated one, made by putting other elements into a structure from the Materials Project or the Crystallography Open Database and relaxing it with the learned potential PET-OMat"}, "ground_state": {"method": "r²SCAN+rVV10", "program": "dft", "energy_above_hull_meV_per_atom": 0, "band_gap_eV": 1.7, "magnetic_order": "none"}, "notes_on_the_results": {"notes": ["Spin–orbit coupling doesn't change the gap in r²SCAN on this structure, and so is taken not to change HSE06's."]}, "run_times": {"this_property": ["HSE06 single point with band energies (10 atoms, 45 k-points, bands at 6 k-points): 16 s on 16 vCPUs (Intel Xeon).", "r²SCAN single point, 2 runs (10 atoms): 14 s (36 k-points) and 20 s (128 k-points) on 4 vCPUs (Intel Xeon).", "r²SCAN single point with band energies, 2 runs (10 atoms, 36 k-points): 17 s (bands at 11 k-points) and 28 s (bands at 53 k-points) on 4 vCPUs (Intel Xeon).", "r²SCAN+SOC single point with band energies (10 atoms, 36 k-points, with a search for the band edges over many further k-points): 40 s on 16 vCPUs (Intel Xeon).", "Together these used 20 vCPU-minutes.", "Of these, the runs added for a study of the band edges with spin–orbit coupling (methods run: r²SCAN, r²SCAN+SOC) used 16 vCPU-minutes.", "A calculation may also rest on runs that weren't added for it."]}}